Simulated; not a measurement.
{"formula": "Sc2MgAg", "space_group": "P4mm", "property": "altermagnetism and spin splitting", "method": {"name": "r²SCAN", "program": "dft", "known_error": "Its classing of a given order agreed with a second analysis for all 137 antiferromagnets in our tests, so it is as sure as the calculated order and structure."}, "notes": ["These values belong to the calculated collinear order, which may well not be the real one, and another order would have others.", "The remaining notes are on the crystal's structure and ground state.", "r²SCAN can give a metal moments that are too large, or that the real one lacks, and can choose the wrong order."], "caution": "The crystal's structure or ground state is in some doubt; see the notes after the results.", "values": {"is_altermagnet": false, "largest_spin_moment_within_a_sphere_μB": 0.49}, "structure": {"cell": {"a": 3.493, "c": 7.033}, "sites": [["Sc", "1a", 0, 0, 0], ["Sc", "1b", 0.5, 0.5, 0.2835], ["Mg", "1a", 0, 0, 0.5557], ["Ag", "1b", 0.5, 0.5, 0.7703]], "relaxed_in": "r²SCAN", "starting_structure": "a calculated one from the Alexandria database"}, "ground_state": {"method": "r²SCAN", "program": "dft", "energy_above_hull_meV_per_atom": 23, "magnetic_order": "antiferromagnetic"}, "notes_on_the_results": {"notes": ["In the calculated order, spins are parallel out to 4.94 Å, and opposed in all of the Sc1–Sc2 pairs at 5.61 Å and in none at 5.87 Å. An element's sites are numbered as they come in the structure. The real crystal's pattern can be another.", "It isn't an altermagnet, since a translation takes one spin's atoms to the other's, which makes the two spins' bands the same at every k-point. None of the orders that were searched is one.", "The remaining notes are on the crystal's structure and ground state.", "Another structure of this formula, one from Alexandria in space group P4/mmm, lies 12 meV per atom below the crystal."]}}